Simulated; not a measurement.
{"formula": "CaLaCrSnO6", "space_group": "Pc", "property": "band gap", "method": {"name": "HSE06, without phonons or spin–orbit coupling, but for the values that name the coupling", "program": "dft", "known_error": "In our tests on 44 magnetic insulators of 3d metals, HSE06 missed the measured gap, mostly an edge of absorption, by 0.7 eV on average, and was usually too wide."}, "notes": ["The least direct gap is taken within one spin.", "Excitations within a partly filled d shell can absorb light far below this gap.", "That is with the moments along c, and is only an estimate, since a magnet's band edges may be other states in the two methods.", "Coordinates of k are in the reciprocal axes of the conventional cell.", "The remaining notes are on the crystal's structure and ground state.", "r²SCAN+U can choose the wrong magnetic order, or give one to a crystal that really has none."], "values": {"band_gap_eV": 3.91, "gap_type": "indirect, but nearly direct", "valence_top_at": "zone-boundary point k = (0.5, 0.5, −0.5)", "conduction_bottom_at": "Γ", "least_direct_gap_eV": 3.93, "least_direct_gap_at": "zone-boundary point k = (0.5, 0.5, −0.5)", "band_gap_with_spin_orbit_eV": 3.91, "sizes_of_the_largest_moments_within_atomic_spheres_μB": {"Cr": 2.46}}, "structure": {"cell": {"a": 5.531, "b": 5.615, "c": 9.597, "beta": 124.97}, "sites": [["Ca", "2a", 0, 0.2024, 0], ["La", "2a", 0.4782, 0.287, 0.4991], ["Cr", "2a", 0.2375, 0.2501, 0.7501], ["Sn", "2a", 0.7362, 0.2501, 0.2484], ["O", "2a", 0.0748, 0.035, 0.294], ["O", "2a", 0.3906, 0.4597, 0.2013], ["O", "2a", 0.4785, 0.0417, 0.7052], ["O", "2a", 0.5758, 0.2722, 0.9956], ["O", "2a", 0.909, 0.2225, 0.5031], ["O", "2a", 0.9938, 0.4536, 0.7973]], "relaxed_in": "r²SCAN+U (U = 1 eV on Cr)", "starting_structure": "a calculated one from the Alexandria database"}, "ground_state": {"method": "r²SCAN+U", "program": "dft", "energy_above_hull_meV_per_atom": 33, "band_gap_eV": 2.56, "band_gap_with_spin_orbit_eV": 2.56, "magnetic_order": "ferromagnetic"}, "notes_on_the_results": {"notes": ["Both edges belong to the majority spin.", "Spin–orbit coupling doesn't change the gap in r²SCAN+U on this structure, and so is taken not to change HSE06's.", "The remaining notes are on the crystal's structure and ground state.", "The gap depends on the magnetic order: on the k-points of the final runs in r²SCAN+U, an order with opposed spins at +1.3 meV per Cr has a gap about 0.3 eV wider than the given order's."]}, "run_times": {"this_property": ["HSE06 single point with band energies (20 atoms, 36 k-points, bands at 6 k-points, spin-polarised): 86 s on 16 vCPUs (AMD EPYC)."]}}